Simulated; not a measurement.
{"property": "capture of carriers at a defect's level", "host": "Hf₀.₅Zr₀.₅O₂ in hafnia's polar orthorhombic form, with Hf and Zr in alternate (001) planes", "formula": "HfZrO4", "space_group": "Pc", "defect": "C on a site of O next to W on a site of Hf", "symbol": "C_O–W_Hf", "level": "(+2/+1)", "lies_on": "site 2 of O's 4 kinds (2 Hf and 1 Zr at a mean 2.11 Å in the crystal)", "method": "Every value is calculated by DFT, and not measured, in our plane-wave PAW DFT code. Each is under its method's name: the screened hybrid HSE06; DD-r²SCAN, which is r²SCAN with a share of 1/ε∞ = 0.205 of unscreened exact exchange; the middle-range hybrid HISS; or plain r²SCAN, whose gap is too narrow. The cell has 144 sites, on r²SCAN's lattice, with one mean-value k-point and smooth cutoffs centred on 510 eV (HSE06 and HISS) and 540 eV (DD-r²SCAN and r²SCAN). Each charge's start came from a search of many sites, shapes and spins in r²SCAN and HSE06, on an earlier build. HSE06 relaxed those starts. To find two states that a downhill path joins, one charge's structure is then given the other charge and relaxed. Each method relaxed both states at those spins, and followed each along the line through the minima, with closed shells kept unpolarised. Lower electronic states were searched for at both minima's structures, and not at the other points. The points take a looser SCF tolerance than the default, which moved a test's energy by under 0.2 meV. Where the carrier leaves its orbital on the defect, the difference of the two curves is extended as a straight line. Levels have Kumagai and Oba's correction (Phys. Rev. B 89, 195205), and count from that method's own band edges. The ions beyond the cell are added, as a second vibration that a point charge displaces, to the relaxation energies, Huang–Rhys factors, light, barriers and cross-sections. Cross-sections follow Alkauskas, Yan and Van de Walle (Phys. Rev. B 90, 075202), on each method's anharmonic curves. All take HSE06's electron–phonon coupling with the bands within 26 meV of the edge, uncorrected for the cell's charge, and a point charge's Sommerfeld factor at HSE06's harmonic mean mass. That analysis is by our own code. There is no spin–orbit coupling, dispersion term, vibrational entropy or narrowing of the gap by vibrations.", "lab_check": {"result": "This kind missed most of the marks that were set before it was compared with measurements. Only its levels passed. The figures are HSE06's, mostly for Si, Ge and GaN, and no gate oxide or silicon nitride was checked.", "levels": "Passed in HSE06 and DD-r²SCAN, and missed in the other two. 55 of 57 were found, and missed by 0.13 eV on average (10% of the gap), and by up to 0.67. DD-r²SCAN's missed by 0.13, HISS's by 0.18 and r²SCAN's by 0.28. Differences within a host missed by 0.14 eV, which is 90% of their mean size, though those over 0.2 eV had the right sign in 93% of pairs. The only three in oxides (Ga₂O₃ and ZnO) were all about 0.4 eV too shallow (34 to 71% of their depth). HSE06's gaps of GaN and AlN are 8% too narrow, and the other hybrids' 5 to 16% too wide. Oxides' gaps may be further off.", "relaxation_energies": "Missed. 20 were too large by 0.17 eV on average (53% of the measured mean), as an offset and not a factor, and the other hybrids' were larger still. In GaN about 0.07 eV of that comes from how the measured ones are defined. Changes within a host were good to 28%, and those over 0.1 eV had the right sign in 96% of pairs. Ten phonon energies were 37% too low, largely as they leave out the ions beyond the cell.", "light": "Missed. All 16 energies were too low, by 0.45 eV on average (17%; DD-r²SCAN's missed by 12% and HISS's by 11%) and by up to 1.3 in ZnO, though changes over 0.2 eV within a host all had the right sign. Ten widths in GaN were within 11% on average, but their order was unreliable.", "cross_sections": "Missed badly. 30 of 44 got a value. The 16 that release under three times their relaxation energy were off by a median factor of 10, and by up to 10⁵. The other 14 were off by a median factor of about 6,000, and by up to 10¹⁰ or more, nearly all too low, as were all 7 at attractive centres.", "barriers": "Missed. The cross-sections' own had a value for only 11, which missed by 0.02 eV on average, or as much as their size. Of the 16 classical barriers on the curves, 8 were under 0.1 eV, and the rest were 0.12 to 2.3 eV. So a high barrier or a small cross-section here doesn't show that the real capture is slow."}, "known_error": "A random sample, of 69 levels of 25 defects, was repeated in HSE06 in a cell about twice as large, at one k-point. In gaps over 2 eV the levels moved by 0.3% of the gap on average, the relaxation energies by 1.5% of their mean and the barriers by 5% of theirs. In narrower gaps those were 1.3%, 7% and 27%, the last mostly in a few cases. Cross-sections typically moved under twofold, but at worst by over 10⁵ (in Ge). By the later, fuller set of those repeats, about one in nine distances between the minima, and one in seven Huang–Rhys factors, moved by 10% or more. Searching 26 crossings in all coordinates changed their barriers by about 20% of their mean, and lowered 5 by over 0.1 eV. In a small cell, VASP's HSE06 repeated 172 sums of the two relaxation energies to 0.3% of their mean in the wider gaps, and to 0.5% in the narrower. In one more it ended in another electronic state, and was 55% higher. A barrier that rests on an extended curve is rough. Searching 61 defects again, with three times the random moves, found a lower state at 7 of their 183 stable charges (4%).", "definitions": "Q is the mass-weighted distance along the straight line from the higher charge's minimum (x = 0) to the lower's (x = 1). A charge's relaxation energy is its energy at the other's structure above its own minimum. Its phonon energy is from the cell's curvature along Q about that minimum, and its Huang–Rhys factor counts the phonons in its relaxation. A barrier on the curves is the least classical energy at which the two states meet, with the carrier at its band's edge. Tunnelling or a crossing off the line can make a real activation energy far lower, and a repulsive centre's field adds to it. Marcus's is (released − λ)²/4λ, for the mean relaxation energy λ, where the two are within twofold. A capture is inverted if it releases more than the final charge's relaxation energy. Light's energies are vertical ones, between the level and that band's edge. They're given where they lie in the gap and both charges keep the carrier on the defect, and don't show that it glows. A width is at half height, for a Gaussian. It takes one vibration along the line for all those in the cell, and so is narrower than they would give wherever soft and stiff ones both take part. A cross-section is for direct capture by many phonons alone, into one final structure, and is the coefficient over √(3kT/m), with the density-of-states mass. It leaves out capture through excited or hydrogen-like states, other vibrations, Auger capture and light, so a real one can be far larger. The carrier is taken to be in its band, though many oxides trap holes by themselves. A host's atom between the sites, with an empty site beside it, has sometimes just swung aside by about 1 Å, with its bonds whole. A small v is a vacancy.", "notes_with_values_in_HSE06_unless_they_name_another_method": ["In this host HSE06 traps a hole with no defect, about 0.35 eV from its band's edge. So a defect binds one only by as much as its level is deeper than that.", "Some of these results are doubtful; see the notes after them."], "band_gap_eV": {"HSE06": 5.62, "DD-r²SCAN": 6.33, "HISS": 6.49, "r²SCAN": 4.47}, "level_above_valence_band_eV": {"HSE06": 2.18, "DD-r²SCAN": 2.36, "HISS": 2.72, "r²SCAN": 1.17}, "distance_between_the_minima_u½Å": {"HSE06": 5.44, "DD-r²SCAN": 5.3, "HISS": 5.35, "r²SCAN": 5.26}, "longest_move_of_an_atom_Å": {"HSE06": 0.82, "DD-r²SCAN": 0.8, "HISS": 0.81, "r²SCAN": 0.8}, "part_of_each_relaxation_energy_from_ions_beyond_the_cell_eV": 0.29, "states": [{"charge": 2, "net_spin_μB": 0, "structure_in_HSE06": "One C lies 0.49 Å from a 3-fold site of O, with 1 O at 1.51 Å, 1 W at 1.90 Å, 1 Hf at 2.42 Å and 1 Zr at 2.42 Å. One W lies on a 7-fold site of Hf, with 1 C at 1.90 Å and 6 O at 1.95 to 2.18 Å. Those two atoms are 1.90 Å apart. Of the host's other atoms, these have drawn apart: Hf–O from 2.13 to 3.01 Å.", "relaxation_energy_eV": {"HSE06": 1.5, "DD-r²SCAN": 1.47, "HISS": 1.67, "r²SCAN": 1.1}, "phonon_energy_meV": {"HSE06": 47, "DD-r²SCAN": 46, "HISS": 51, "r²SCAN": 41}, "Huang_Rhys_factor": {"HSE06": 29.0, "DD-r²SCAN": 29.0, "HISS": 31.0, "r²SCAN": 24.0}}, {"charge": 1, "net_spin_μB": 1, "structure_in_HSE06": "One C lies on a 3-fold site of O, with 1 W at 1.85 Å, 1 Hf at 2.36 Å, 1 Zr at 2.36 Å and 9 O at 2.59 to 3.02 Å. One W lies on a 7-fold site of Hf, with 1 C at 1.85 Å and 6 O at 1.99 to 2.27 Å. Those two atoms are 1.85 Å apart. Only an atom's twelve nearest neighbours are counted, and others may be as near as the last.", "relaxation_energy_eV": {"HSE06": 2.12, "DD-r²SCAN": 2.24, "HISS": 2.09, "r²SCAN": 2.34}, "phonon_energy_meV": {"HSE06": 41, "DD-r²SCAN": 42, "HISS": 42, "r²SCAN": 41}, "Huang_Rhys_factor": {"HSE06": 48.0, "DD-r²SCAN": 50.0, "HISS": 46.0, "r²SCAN": 54.0}}], "electron_capture": {"reaction": "C_O–W_Hf(+2) + e⁻ → C_O–W_Hf(+1)", "centre": "attractive", "energy_released_eV": {"HSE06": 3.44, "DD-r²SCAN": 3.97, "HISS": 3.78, "r²SCAN": 3.29}, "barrier_on_the_curves_eV": {"r²SCAN": "not found, as the level stops moving"}, "Marcus's_barrier_eV": {"HSE06": 0.37, "DD-r²SCAN": 0.6, "HISS": 0.48}, "emitted_light_eV": {"HSE06": 1.32, "DD-r²SCAN": 1.73, "HISS": 1.69, "r²SCAN": 0.96}, "its_width_at_0_K_eV": {"HSE06": 0.38, "DD-r²SCAN": 0.38, "HISS": 0.39, "r²SCAN": 0.38}, "absorbed_light_that_frees_the_carrier_eV": {"HSE06": 4.94, "DD-r²SCAN": 5.44, "HISS": 5.45, "r²SCAN": 4.4}, "doubts_on_the_cross_section": "An attractive centre often captures much faster through its hydrogen-like states.", "direct_multiphonon_cross_section_at_300_K_cm²": {"HSE06": 7e-22, "DD-r²SCAN": "under 1e-24", "HISS": "under 1e-24"}, "in_HSE06": {"coupling_eV_per_u½Å": 0.0024, "coupling_taken_at": "C_O–W_Hf(+1)", "Sommerfeld_factor_at_300_K": 18.0, "coefficient_at_300_K_cm³_per_s": 6e-15, "cross_section_cm²": {"150 K": 7.3e-22, "450 K": 1.5e-21}, "its_activation_energy_near_300_K_eV": 0.03}}, "hole_capture": {"reaction": "C_O–W_Hf(+1) + h⁺ → C_O–W_Hf(+2)", "centre": "repulsive", "energy_released_eV": {"HSE06": 2.18, "DD-r²SCAN": 2.36, "HISS": 2.72, "r²SCAN": 1.17}, "barrier_on_the_curves_eV": {"r²SCAN": 0.0}, "Marcus's_barrier_eV": {"HSE06": 0.02, "DD-r²SCAN": 0.03, "HISS": 0.09}, "emitted_light_eV": {"HSE06": 0.68, "DD-r²SCAN": 0.89, "HISS": 1.04, "r²SCAN": 0.07}, "its_width_at_0_K_eV": {"HSE06": 0.42, "DD-r²SCAN": 0.42, "HISS": 0.43}, "absorbed_light_that_frees_the_carrier_eV": {"HSE06": 4.3, "DD-r²SCAN": 4.6, "HISS": 4.8, "r²SCAN": 3.51}, "direct_multiphonon_cross_section_at_300_K_cm²": {"HSE06": 3.3e-19, "DD-r²SCAN": 1.7e-20, "HISS": 2.3e-21, "r²SCAN": 4.4e-17}, "its_range_among_the_hybrids_in_decades": 2.2, "in_HSE06": {"coupling_eV_per_u½Å": 0.005, "coupling_taken_at": "C_O–W_Hf(+2)", "Sommerfeld_factor_at_300_K": 0.016, "coefficient_at_300_K_cm³_per_s": 2.4e-12, "cross_section_cm²": {"150 K": 6.9e-20, "450 K": 9.1e-19}, "its_activation_energy_near_300_K_eV": 0.06}}, "agreement_between_methods": {"the_level_lies": {"in the gap's lower half": "HSE06, DD-r²SCAN, HISS and r²SCAN"}, "the_lower_barrier_on_the_curves_is": {"the hole's": "HSE06, DD-r²SCAN and HISS"}, "the_electron's_capture_is": {"inverted": "HSE06, DD-r²SCAN, HISS and r²SCAN"}, "the_hole's_capture_is": {"inverted": "HSE06, DD-r²SCAN, HISS and r²SCAN"}, "range_of_λ_among_the_hybrids_as_percent_of_its_mean": 4}, "atoms_in_HSE06": {"orbital_that_takes_the_carrier": "By Löwdin's projections at x = 0.43 and one k-point, which can make like atoms differ, it has 40% on W1 (mostly d), 19% on C1 (mostly p) and 13% on O1 (mostly p), and 1% on the half of the atoms that is furthest from the defect.", "bonds_and_near_distances_that_change_most_Å_from_+2_to_+1": ["O1–C1 1.513 → 2.593", "Hf2–O1 3.009 → 2.143", "Zr3–O1 2.818 → 2.300", "Zr2–C1 2.944 → 3.178", "O8–Hf2 3.007 → 3.221", "Zr4–O4 2.602 → 2.400"], "columns": "atom | place at x = 0, in Å from the defect's middle | move to x = 1, in Å | moments at x = 0 and 1, in μB | Bader charges likewise", "nearest_atoms": ["C1 | -0.56 0.63 -0.44 | 0.15 0.26 0.12 | 0.00 0.41 | -0.67 -1.11", "W1 | 0.56 -0.63 0.44 | -0.14 0.00 -0.07 | 0.00 0.25 | 2.86 2.79", "O1 | -0.93 -0.76 -0.92 | -0.21 -0.79 0.07 | 0.00 0.07 | -1.17 -1.32", "O2 | 0.91 0.41 2.05 | -0.03 -0.07 0.03 | 0.00 0.03 | -1.30 -1.30", "O4 | -0.79 -1.65 1.46 | -0.07 0.10 0.13 | 0.00 0.01 | -1.32 -1.32", "O6 | 1.79 -1.92 1.68 | -0.07 -0.06 -0.03 | 0.00 0.01 | -1.36 -1.36", "Hf1 | -2.28 2.12 0.38 | 0.02 0.04 0.00 | 0.00 0.01 | 2.74 2.73", "Zr1 | 0.07 2.12 -2.25 | 0.02 0.02 -0.01 | 0.00 0.01 | 2.69 2.68", "O7 | -3.19 0.49 -0.42 | 0.12 -0.04 0.05 | 0.00 0.02 | -1.36 -1.36", "Zr2 | -2.61 -0.51 -2.22 | 0.07 -0.06 0.04 | 0.00 0.01 | 2.73 2.75", "Zr3 | 0.13 -3.01 -2.24 | -0.05 0.04 0.06 | 0.00 0.00 | 2.72 2.74", "Hf2 | -2.29 -3.05 0.48 | 0.08 0.11 -0.11 | 0.00 0.01 | 2.77 2.78", "Zr4 | -2.58 -0.51 2.96 | 0.02 -0.03 -0.02 | 0.00 0.00 | 2.74 2.74", "O8 | -4.29 -4.59 2.12 | -0.02 -0.02 0.04 | 0.00 0.00 | -1.37 -1.37"]}, "curves_in_HSE06": {"columns": "x | Q in u½Å | the cell's energy in eV above its own minimum, of C_O–W_Hf(+2) | of C_O–W_Hf(+1). Brackets mark a point that the curve leaves out, as one charge's electrons are changing their state there or before it, and a dash one that wasn't obtained.", "points": ["-0.39 | -2.11 | 2.690 | 5.046", "-0.32 | -1.73 | 1.466 | 3.723", "-0.23 | -1.26 | 0.620 | 2.757", "-0.19 | -1.03 | 0.371 | 2.451", "0.00 | 0.00 | 0.000 | 1.833", "0.14 | 0.78 | 0.094 | 1.719", "0.29 | 1.55 | 0.276 | 1.590", "0.43 | 2.33 | 0.466 | 1.263", "0.57 | 3.11 | 0.636 | 0.801", "0.71 | 3.89 | 0.793 | 0.389", "0.86 | 4.66 | 0.968 | 0.106", "1.00 | 5.44 | 1.216 | 0.000", "1.17 | 6.35 | 1.712 | 0.184", "1.30 | 7.05 | 2.345 | 0.639", "1.42 | 7.73 | 3.284 | 1.443", "1.54 | 8.37 | 4.587 | 2.647"]}, "host_crystal": {"primitive_cell_Å": ["0.0000 5.0511 0.0000", "-0.0077 0.0000 5.0781", "5.2654 0.0000 -0.0080"], "supercell_matrix": [[-2, 1, -1], [1, -2, -1], [-1, -2, 1]], "nearest_image_Å": 12.5, "means_over_directions_in_r²SCAN": {"optical_permittivity": 4.88, "static_permittivity": 23.6, "mean_longitudinal_optical_phonon_meV": 83}, "masses_of_one_band_and_valley_in_HSE06": {"electron": {"density_of_states": 1.8, "harmonic_mean": 1.8}, "hole": {"density_of_states": 2.5, "harmonic_mean": 1.7}}}, "notes_on_the_results": {"notes_with_values_in_HSE06_unless_they_name_another_method": ["This C_O–W_Hf(+2) lies 0.43 eV above the lowest that was found at that charge, which lies on site 4 of O's 4 kinds (2 Hf and 2 Zr at a mean 2.19 Å in the crystal). The level between the two charges' lowest states, which needs a change of site, is at 2.61 eV from the valence band's edge.", "C_O–W_Hf(+2) is never the lowest charge (a negative U), by at least 0.30 eV: +6 and 0 are equal at 2.52 eV from the valence band's edge, though their lowest states and its own aren't all on one kind of site.", "At the other charge's structure C_O–W_Hf(+2) has a lower electronic state than the one whose values are given: by 0.06 eV in HSE06 (net spin 0 μB), 0.16 eV in DD-r²SCAN (net spin 0 μB), 0.11 eV in HISS (net spin 0 μB) and 0.10 eV in r²SCAN (net spin 0 μB).", "C_O–W_Hf(+1) is never the lowest charge (a negative U), by at least 0.40 eV: +6 and 0 are equal at 2.52 eV from the valence band's edge, though their lowest states and its own aren't all on one kind of site.", "In HSE06, DD-r²SCAN, HISS and r²SCAN an atom moves by over 0.6 Å, so one straight vibration describes the change only roughly.", "In r²SCAN the level stops moving along the line before it reaches the conduction band. An excited state, which an extended curve may follow, or other motions could still take it there, so this doesn't show that electrons are captured slowly."]}, "run_times": ["HSE06 relaxation and search for lower electronic states in our DFT code, 4 runs (144 atoms): 39 to 61 s each on one H100.", "HSE06 in our DFT code: both charges' relaxations, the points of both curves, and the searches for lower electronic states (144 atoms): 303 s on one H100.", "HSE06 relaxation of the perfect supercell, and band edges in the primitive cell, in our DFT code (144 atoms): 24 s on one H200.", "HSE06 electron–phonon couplings with the band edges in our DFT code (144 atoms): 148 s on one H100.", "DD-r²SCAN in our DFT code: both charges' relaxations, the points of both curves, and the searches for lower electronic states (144 atoms): 376 s on one H100.", "DD-r²SCAN relaxation of the perfect supercell, and band edges in the primitive cell, in our DFT code (144 atoms): 24 s on one H200.", "HISS in our DFT code: both charges' relaxations, the points of both curves, and the searches for lower electronic states (144 atoms): 415 s on one H100.", "HISS relaxation of the perfect supercell, and band edges in the primitive cell, in our DFT code (144 atoms): 34 s on one H200.", "r²SCAN in our DFT code: both charges' relaxations, the points of both curves, and the searches for lower electronic states (144 atoms): 2,718 s on 32 vCPUs (Intel Xeon Platinum 8259CL).", "r²SCAN relaxation of the perfect supercell, and band edges in the primitive cell, in our DFT code (144 atoms): 17 s on 32 vCPUs (AMD EPYC)."]}